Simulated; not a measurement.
{"formula": "Y2IrCu2", "space_group": "C2/m", "property": "plasma frequency and Fermi velocity", "method": {"name": "r²SCAN", "program": "The DFT code and BoltzTraP2 26.3.1", "known_error": "In our tests on 28 metals, its plasma frequencies missed the measured ones by 13% in the median and were mostly too high, most of all in the magnets Fe and FeSn, at 1.7 and 2.6 times the measured."}, "notes": ["BoltzTraP2 interpolated the bands from 793 irreducible k-points. The sums over the Fermi surface are at 300 K, without spin–orbit coupling. The plasma frequency is Drude's, unscreened. All electrons are taken to have one mean free path λ, which isn't calculated. Correlations that make electrons heavier are left out."], "values": {"plasma_frequency_eV": 3.16, "rms_fermi_velocity_1e5_m_per_s": 3.92, "resistivity_times_mean_free_path_1e-16_ohm_m2": 20.4, "lowest_plasma_frequency_eV": 2.58, "highest_plasma_frequency_eV": 3.77, "resistivity_times_mean_free_path_along_best_axis_1e-16_ohm_m2": 14.1, "resistivity_times_mean_free_path_along_worst_axis_1e-16_ohm_m2": 29.2}, "structure": {"cell": {"a": 9.96, "b": 4.027, "c": 10.746, "beta": 113.48}, "sites": [["Y", "4i", 0.0162, 0, 0.3414], ["Y", "4i", 0.1985, 0, 0.1239], ["Ir", "4i", 0.2848, 0, 0.6773], ["Cu", "4i", 0.3579, 0, 0.4501], ["Cu", "4i", 0.4823, 0, 0.1076]], "relaxed_in": "r²SCAN", "starting_structure": "a calculated one from the Alexandria database"}, "ground_state": {"method": "r²SCAN", "program": "dft", "energy_above_hull_meV_per_atom": 77, "magnetic_order": "none"}, "notes_on_the_results": {"notes": ["The plasma frequency is 3.77 eV along b, 3.02 along c and 2.58 normal to the bc plane, with a root mean square of 3.16. On their own k-mesh, these sums have 0.49 states per eV and atom at the Fermi level.", "The resistivity times λ is 14.1 × 10⁻¹⁶ Ω m² along b, 24.0 at 9° from c and 29.2 at 9° from the normal to the bc plane, with a harmonic mean of 20.4."]}, "run_times": {"this_property": ["r²SCAN single point with band energies, 5 runs (10 atoms, 240 k-points): from 18 s (bands at 111 k-points) to 46 s (bands at 793 k-points) on 16 vCPUs (Intel Xeon), summing to 2.6 min.", "BoltzTraP2, band interpolation and Boltzmann transport, 3 runs (10 atoms, 7 bands): from 3 s (111 irreducible k-points) to 5 s (295 irreducible k-points) on 4 vCPUs (Intel Xeon), summing to 12 s.", "Together these used 42 vCPU-minutes."]}}